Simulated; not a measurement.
{"property": "binding of a point defect to a dislocation", "host": "GaAs", "host_structure": "zinc-blende", "dislocation": "perfect 60° dislocation", "burgers_vector": "1/2⟨110⟩, 4.01 Å long", "line": "⟨110⟩", "glide_plane": "{111}", "core": "Ga core", "form": "glide set, with a 5/7 ring and a single period (rings as seen along the line)", "defect": "Ge in place of As", "series": ["Substitutes for As, and its vacancy, at the perfect 60° dislocation (Ga core) in GaAs, by defect", "Ge in place of As at the dislocations of GaAs, by dislocation"], "definition": "The defect's energy in the perfect crystal less that at its best place found at the core, each over the same cell without it, so that a positive value means attraction. The defect is defined by the atoms added and removed, and may take any shape. The main value has the Fermi level at the middle of each method's own gap, and on each side the charge that HSE06 makes stable there, among those found. The cores' own bands keep their filling.", "cell": "A periodic cell of 576 atoms, 16.0 Å long along the line, has two straight dislocations of opposite sign. Each lies 20 Å from the nearest other, and the cell was strained to cancel its mean stress, except along the line. They were begun undissociated, and the cell is too small for widely split partials. The two cores are chemically unlike, and can carry opposite charges, which shifts each one's electrostatic potential. One dislocation takes the defect.", "method": "Plane-wave PAW DFT in our DFT code, at 0 K, with no vibrations or spin–orbit coupling. Every run has a cutoff of 330 eV (the middle of its fade, and below the program's default for many elements), with our DFT code's larger frozen core for As, and Gaussian smearing of 0.01 eV. r²SCAN relaxed the structures, at its own lattice. The values in HSE06 and a dielectric-dependent r²SCAN hybrid (8.6% exact exchange, which is 1/ε∞ in r²SCAN) are single points on those. Each supercell's energy follows our DFT code's search for lower electronic states, magnetic ones included. The reference is a perfect supercell of 576 atoms with the same length along the line. Forces are under 0.02 eV/Å, at the k-point (¼, ¼, ¼). Charged cells have Kumagai and Oba's correction, with r²SCAN's static permittivity (a mean of 13.7), and the two cells are aligned by the potential at the atoms farthest from the cores. A charge counts only where our own test finds its carriers bound to the defect, and not spread through the cell or along a core. A carrier that only a hybrid's own relaxation would trap is missed.", "search": "At the core the learned potential PET-MAD made 57 relaxations, from unlike sites and from random leaps. At each charge of the main search another learned potential relaxed 37 starts. DFT relaxed 12 structures: the lowest of those and some sites picked for their strain or bonding, and at other charges its own lowest and some with a bond opened. The perfect crystal was searched likewise, with 3 in DFT.", "known_errors": "This kind of calculation missed its small check against measurements. In Si, r²SCAN binds neutral O 44% and neutral B 90% more strongly than measured, and neutral Au 53% more weakly, though measurements average over sites. A weaker check of sites, mostly against images of nitride alloys, passed with 9 of 10: in eight cases in GaN, AlN and diamond (four from one experiment) r²SCAN puts the solute on the observed side of the core, as its size alone would, and in GaN it picks the dislocation that gathers more Al, but not the one that gathers more Mg. Binding energies in other hosts, and the charge levels, are unchecked. In 15 repeats, a cell with 1.8 times the atoms changed r²SCAN's binding by 0.025 eV (3%) on average, and by up to 0.08 eV (20%) for a charged dopant in GaAs. In 5, a longer line changed it by 0.016 eV (1%) on average. In 29 random cases, two searches from different seeds, one twice as wide and neither with exchanges of atoms, gave main values within 0.05 eV in 25. For a vacancy and an interstitial in SiC they differed by 0.6 and 0.7 eV (19 and 66%). In 6 cases the energy at some charge differed by over 0.1 eV, so the other charges and the levels are less sure. On 67 bindings in 14 semiconductors, r²SCAN in VASP differed by 0.024 eV (2%) on average, and at most by 0.18 eV (43%), for Cu in InP. That leaves out five in which VASP ended in another spin state, and those in which it gave no value. In 58 tests of r²SCAN, PBEsol and RPBE on small cells, these settings gave forces within 0.5% of those at 600 eV with the default cores.", "doubts": ["A charged defect's binding here includes the electrostatic potential of a charged line, which depends on the distance to the other core, and in a real crystal on its screening."], "charge": {"at_the_core": -1, "in_the_perfect_crystal": -1}, "binding_energy_eV": {"r²SCAN": 0.48, "HSE06": 0.53, "dielectric-dependent r²SCAN hybrid": 0.5}, "agreement": "All find attraction. They span 0.05 eV, or 10% of their mean size.", "by_charge": {"+1": {"r²SCAN at the core": "leaves holes in a band", "r²SCAN in the perfect crystal": "leaves holes in a band"}, "0": {"r²SCAN at the core": "leaves holes in a band", "r²SCAN in the perfect crystal": "leaves holes in a band"}, "−1": {"r²SCAN at the core": "4 Ga at 2.43–2.55 Å, 0.0 μB", "r²SCAN in the perfect crystal": "4 Ga at 2.40 Å, 0.0 μB", "binding_eV": {"r²SCAN": 0.48, "HSE06": 0.53}}}, "charge_levels": {"about": "Transitions between the charges that count, in eV above the perfect crystal's valence edge, so with no shallow, hydrogen-like ones. HSE06 has only the charges that r²SCAN makes stable in or near its gap, at the core or in the crystal. The core's are given only within the window in which the clean core stays neutral, as judged by the clean array's bands and by opening or forming a bond to trap two carriers, with like trials of one.", "r²SCAN": {"crystal's_gap": 0.96, "in_the_perfect_crystal": "none found", "window": [0.16, 0.72], "at_the_core": "none found", "binding_eV_with_the_Fermi_level_at_the_window's_ends": [0.48, 0.48]}, "HSE06": {"crystal's_gap": 1.36, "in_the_perfect_crystal": "none found", "window": [0.17, 1.08], "at_the_core": "none found", "binding_eV_with_the_Fermi_level_at_the_window's_ends": [0.53, 0.53]}}, "by_place": {"about": "r²SCAN's binding at each unlike place that it relaxed, with the charge −1 there and in the perfect crystal.", "columns": ["x from the core's middle (Å)", "y", "the clean site's volume (% over the crystal's)", "nearest atoms", "binding (eV)"], "rows": [[-0.1, -3.4, 15.2, "4 Ga at 2.43–2.55 Å", 0.48], [3.6, -3.6, 4.1, "4 Ga at 2.42–2.50 Å", 0.29], [-2.1, -0.3, 2.1, "4 Ga at 2.35–2.47 Å", 0.26], [3.0, -0.2, 1.6, "4 Ga at 2.38–2.49 Å", 0.19], [-9.8, 9.5, 0.2, "4 Ga at 2.40–2.41 Å", 0.06, "between the dislocations"], [-0.5, 3.1, -5.9, "4 Ga at 2.36–2.44 Å", -0.09]]}, "structures_in_r²SCAN": {"about": "Of the main states. Atoms are given in Å from the guest, with z along the line, and at the core y normal to {111}. The crystal's nearest neighbours are 2.45 Å apart. A Löwdin charge depends on its basis, and suits only a comparison of the two places.", "clean_core": {"period_ang": 4.01, "in_8.02_ang_of_line": {"rings_of_3_4_5_or_7_atoms": {"5": 2, "7": 6}, "atoms_without_their_four_usual_neighbours": {"Ga bonded to 2 As and 1 Ga": 2, "Ga bonded to 3 As and 1 Ga": 2}}, "shortest_and_longest_bonds_ang": {"Ga–As": [2.38, 2.65], "Ga–Ga": [2.42, 2.42]}, "least_and_greatest_bond_angle_deg": [93, 143]}, "at_the_core": {"ang_from_the_core's_middle": 3.4, "side": "away from the extra half-plane (stretched)", "clean_site's_Voronoi_volume_percent_over_the_crystal's": 15.2, "clean_site's_neighbours": {"Ga": 4}, "electron's_potential_energy_at_the_clean_site_over_the_far_atoms'_eV": -0.29, "nearest_atoms": "4 Ga at 2.43–2.55 Å", "ang_off_its_site": 0.02, "host_atoms_that_moved_over_0.3_bonds": 0, "Lowdin_charge_e": -0.13, "moment_added_to_the_cell_muB": 0.0, "charge_correction_eV": 0.05, "atoms": ["Ge 0.00 0.00 0.00", "Ga -1.38 0.64 1.89", "Ga -0.03 -2.51 0.07", "Ga -1.35 0.65 -2.02", "Ga 2.44 0.66 0.29", "As -0.01 -0.02 4.01", "As -0.02 -0.02 -4.01", "As -2.09 3.06 1.59", "As 3.67 -0.22 -1.68", "As 1.13 -3.48 -1.89", "As -3.74 -0.23 1.87", "As 1.13 -3.48 2.10", "As -2.37 -3.51 0.01", "As -3.72 -0.23 -2.15", "As 3.67 -0.21 2.29"]}, "in_the_perfect_crystal": {"nearest_atoms": "4 Ga at 2.40 Å", "ang_off_its_site": 0.0, "host_atoms_that_moved_over_0.3_bonds": 0, "Lowdin_charge_e": -0.16, "moment_added_to_the_cell_muB": 0.0, "charge_correction_eV": 0.05, "atoms": ["Ge 0.00 0.00 0.00", "Ga -1.13 0.80 1.96", "Ga -1.13 0.80 -1.96", "Ga 2.26 0.80 0.00", "Ga 0.00 -2.40 0.00", "As -0.01 0.01 4.01", "As -0.01 0.01 -4.01", "As 1.15 -3.28 2.00", "As 2.33 3.27 0.00", "As 3.48 0.01 2.00", "As -2.31 -3.28 0.00", "As -3.47 0.01 -2.02", "As -3.47 0.01 2.01", "As -1.16 3.27 2.01", "As 3.48 0.01 -2.00", "As -1.16 3.27 -2.02", "As 1.15 -3.28 -2.00"]}}, "run_times": ["r²SCAN relaxation of the host alone in the dipole's cell, with a search for lower electronic states, in our DFT code (576 atoms): 45 s on one H200.", "a search of a defect's sites and shapes, with the learned potential PET-MAD, 2 runs (576 atoms): 144 to 234 s each on 16 vCPUs (Intel Xeon).", "r²SCAN relaxation of the defect in the dipole's cell, with a search for lower electronic states, in our DFT code, 12 runs (576 atoms): 47 to 99 s each on one H100.", "relaxations with a learned potential, and not DFT, 6 runs (576 atoms): 3 to 12 s each on one shared H100.", "HSE06 single point of the defect in the dipole's cell, with a search for lower electronic states, in our DFT code (576 atoms): 102 s on one H100.", "HSE06 single point of the host alone in the dipole's cell, with a search for lower electronic states, in our DFT code (576 atoms): 92 s on one H200.", "r²SCAN relaxation of carriers that the clean core traps, in the dipole's cell, with a search for lower electronic states, in our DFT code, 5 runs (576 atoms): 67 to 129 s each on one H100.", "r²SCAN relaxation of carriers that the clean core traps, in the dipole's cell, with a search for lower electronic states, in our DFT code (576 atoms): 73 s on one H200.", "dielectric-dependent r²SCAN hybrid single point of the defect in the dipole's cell, with a search for lower electronic states, in our DFT code (576 atoms): 128 s on one H100.", "dielectric-dependent r²SCAN hybrid single point of the host alone in the dipole's cell, with a search for lower electronic states, in our DFT code (576 atoms): 111 s on one H200.", "r²SCAN relaxation of the host alone in the perfect supercell, with a search for lower electronic states, in our DFT code (576 atoms): 41 s on one H100.", "r²SCAN relaxation of the defect in the perfect supercell, with a search for lower electronic states, in our DFT code, 3 runs (576 atoms): 55 to 102 s each on one H100.", "HSE06 single point of the defect in the perfect supercell, with a search for lower electronic states, in our DFT code (576 atoms): 100 s on one H100.", "HSE06 single point of the host alone in the perfect supercell, with a search for lower electronic states, in our DFT code (576 atoms): 87 s on one H200.", "dielectric-dependent r²SCAN hybrid single point of the defect in the perfect supercell, with a search for lower electronic states, in our DFT code (576 atoms): 126 s on one H100.", "dielectric-dependent r²SCAN hybrid single point of the host alone in the perfect supercell, with a search for lower electronic states, in our DFT code (576 atoms): 114 s on one H200."]}